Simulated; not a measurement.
{"formula": "MgS", "space_group": "F-43m", "property": "relaxed structure and ground state", "method": {"name": "OFR2", "program": "VASP 6.6.1", "in_general": "The crystal is relaxed with density functional theory in VASP, a plane-wave PAW code, using OFR2, a meta-GGA functional that takes the density's Laplacian in place of the orbitals' kinetic energy, with spin. DFT starts from a learned potential's guess (PET-MAD or PET-OMat) where that lies near the starting structure, and from the starting structure too where the guess goes far. A few collinear magnetic orders are tried wherever a moment survives, and the relaxation keeps the starting symmetry unless such an order lowers it. All this is at 0 K, for perfectly ordered crystals, without zero-point energy, spin–orbit coupling, a Hubbard U or long-range dispersion forces. VASP gives the energies, forces and stresses, and our own optimiser moves the atoms and the cell, with the stress corrected for the finite cutoff. In our tests 14 of 17 magnets with up to four atoms gave a result, for 4 to 38 core-hours each, and most larger ones hadn't after three hours on 16 CPUs. Its stress missed its energy's slope by enough to move the volumes of elemental H, Mn and Fe by 4 to 5%, and its forces on Zr were noisy by up to 0.08 eV/Å. Two elements that it doesn't take here converged in it to energies that seem too low by over 0.1 eV per atom, and a compound could do the same.", "caveats": ["In our tests this functional took one or more elements, which it isn't run on, to energies that seem too low by over 0.1 eV per atom. A compound could do the same."]}, "values": {"volume_Å3_per_atom": 22.25, "density_g_per_cm3": 2.1, "formation_energy_eV_per_atom": -1.473, "band_gap_eV": 3.71, "least_direct_gap_eV": 3.71, "magnetic_order": "none"}, "structure": {"cell": {"a": 5.625}, "sites": [["Mg", "4a", 0, 0, 0], ["S", "4c", 0.25, 0.25, 0.25]], "relaxed_in": "OFR2", "starting_structure": "a calculated one from the Open Quantum Materials Database", "before_relaxation": {"space_group": "F-43m", "cell": {"a": 5.68}, "sites": [["Mg", "4a", 0, 0, 0], ["S", "4c", 0.25, 0.25, 0.25]]}}, "notes_on_the_results": {"notes": ["Relaxed MgS: space group F-43m, 2 atoms in the primitive cell, 22.25 Å³ per atom, 2.10 g/cm³", "Neighbours: Mg has 4 S at 2.44 Å [MgS₄ tetrahedron]. S has 4 Mg at 2.44 Å. The shortest Mg–Mg distance is 3.98 Å.", "Formation energy: −1.473 eV per atom, from hcp Mg (space group P6_3/mmc) and orthorhombic S₈ (space group Fddd).", "Magnetism: no moments survive from a start with parallel spins.", "Band gap (OFR2): 3.71 eV, direct, at Γ."]}, "run_times": {"this_calculation": ["VASP, OFR2 single point, 2 runs (2 atoms): 15 s (5×5×5 k-mesh, spin-polarised, light settings) and 25 s (432 k-points) on 4 vCPUs.", "The learned potential PET-OMat, finite-difference Hessian to precondition DFT's relaxation (2 atoms): 7 s on 4 vCPUs (Intel Xeon).", "VASP, OFR2 relaxation (2 atoms, 5×5×5 k-mesh, 2 steps): 43 s on 4 vCPUs (AMD EPYC).", "VASP, OFR2 single point with band energies (2 atoms, 6×6×6 k-mesh, bands at 77 k-points): 51 s on 4 vCPUs (Intel Xeon).", "Together these used 9.4 vCPU-minutes."]}}